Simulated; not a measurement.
{"formula": "Cu2ZnGeSe2S2", "space_group": "Pmn2_1", "property": "point defect", "of": {"defect": "Al on Zn's site"}, "method": {"name": "HSE06 supercell at one k-point, with the atoms held where r²SCAN left them after a search in PBEsol, and corrected for its size", "program": "VASP 6.6.1, with our DFT code for the band gap and the permittivities, and pydefect 0.10.1 for the correction"}, "notes": ["Charges from +1 to −1 were calculated, in a supercell of 64 atoms whose images lie 12.0 Å apart. There, at one mean-value k-point, away from Γ, VASP relaxed eleven defect structures with PBEsol, and then, with r²SCAN, the best at each charge that the defect held. A relaxation stops, often at its first step in the second functional, once it is predicted to gain under 4 meV more in the first or 8 meV in the second, and that gain is counted. One that runs out of steps may have up to 50 meV left. The size correction (after Kumagai and Oba) uses a static permittivity of 10.4 to 11.2 by axis.", "Only the nearest neighbours are listed, so longer bonds may be left out.", "A shallow level's depth isn't the hybrid's own, since the model takes its mass and permittivity from the study in r²SCAN.", "The remaining notes are on the crystal's structure and ground state.", "r²SCAN puts Cu's and Ag's filled d levels too high, so such a compound's gap is typically 0.6 to 1.1 eV too narrow, and can close."], "caution": "Some of these results are doubtful; see the notes after them.", "structure": {"cell": {"a": 7.672, "b": 6.646, "c": 6.309}, "sites": [["Cu", "4b", 0.249, 0.1895, 0], ["Zn", "2a", 0, 0.3541, 0.485], ["Ge", "2a", 0, 0.6616, 0.9889], ["Se", "4b", 0.2479, 0.8385, 0.1195], ["S", "2a", 0, 0.3431, 0.1126], ["S", "2a", 0, 0.6768, 0.6288]], "relaxed_in": "r²SCAN", "starting_structure": "a calculated one from the Materials Project"}, "values": {"host_band_gap_eV": 1.45, "stable_charges": [1, 0], "further_charges_may_be_stable": true, "transition_levels": [{"charges": "+1/0", "above_valence_band_eV": 1.44, "below_conduction_band_eV": 0.02, "kind": "shallow donor"}]}, "ground_state": {"method": "r²SCAN", "program": "our DFT code", "energy_above_hull_meV_per_atom": 7, "magnetic_order": "none"}, "notes_on_the_results": {"notes": ["VASP then ran HSE06 on two of the defect's structures and on the perfect cell, with the atoms held. Those are the states that were stable in r²SCAN or might become so, and the hybrid hasn't tested any other charge. The valence-band top is the perfect cell's highest level, moved by r²SCAN's step from its k-point to the true top, and the gap of 1.5 eV is HSE06's by our DFT code.", "The study in r²SCAN has these doubts. At a charge of −1, but for the move of the conduction-band bottom to HSE06's, electrons are bound hardly more deeply than in the perfect crystal, if at all, and may lie on the host. So that charge isn't counted. Whether a charge more negative than +1 is stable isn't known, since that turns on an energy that this method can't give. The hybrid ran only on its structures, so a level beside a charge of −1 isn't settled here either.", "As the Fermi level rises through the gap, the defect's charge goes from +1 to 0. (+1/0) is shallow: no deeper state of its electron was found, and a hydrogen-like model with a calculated band mass of 0.16 free-electron masses binds it by roughly 0.018 eV. No negative state was found to be stable in the gap (though the crossing (+1/−1) lies only 0.03 eV inside the conduction band).", "Counting from the valence-band top, the study from r²SCAN's energies, in the same gap, has (+1/−1) at 1.40 eV. Not all of that study's levels are settled.", "At a charge of +1, it has 2 S at 2.27 to 2.30 Å and 2 Se at 2.41 Å, where Zn had 2 S at 2.34 Å and 2 Se at 2.47 Å.", "At a charge of −1 the extra electrons spread widely from each of the search's usual starting structures that settled in PBEsol, whose conduction band lies too low. So four distorted starting structures were relaxed again at a k-point where that band lies 0.52 eV higher. The lowest structure that kept those electrons localised was relaxed in r²SCAN at the usual k-point, and kept them there too.", "The remaining notes are on the crystal's structure and ground state.", "Learned potentials relaxed some other structures of this formula and put them higher, and DFT didn't calculate them, so one may still be lower."], "on_the_method": {"known_error": "Twenty donors' levels were 0.13 eV from measured ones on average, but the eight deeper than 0.1 eV were 0.3 off and the worst 1.2."}}, "run_times": {"this_property": ["Our DFT code, r²SCAN single point (16 atoms, 36 k-points): 24 s on 4 vCPUs (Intel Xeon Platinum 8488C).", "Our DFT code, HSE06 single point (16 atoms, 54 k-points): 2.1 min on 16 vCPUs (Intel Xeon).", "Our DFT code, r²SCAN single point with band energies (16 atoms, 64 k-points, bands at 4 k-points): 47 s on 4 vCPUs (Intel Xeon Platinum 8259CL).", "Our DFT code, r²SCAN DFPT Γ-point phonons, permittivity and Born charges with their ground state (16 atoms, 120 k-points, further k-points of its own for the field's response): 3.0 min on 16 vCPUs (AMD EPYC).", "pydefect, finite-size charge corrections, 13 runs: 1 to 3 s each on 4 vCPUs (AMD EPYC), summing to 31 s.", "Its runs, timed or not, include those on the perfect crystal, and the semilocal search for the defect's structures."]}}